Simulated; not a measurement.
{"formula": "CaCu4P2", "space_group": "P4_2/mnm", "property": "Seebeck coefficient against doping and temperature", "of": {"carriers": "holes"}, "method": {"name": "Boltzmann equation at a constant relaxation time, on HSE06's bands with spin–orbit coupling, as our own script fitted them to its levels and r²SCAN's", "program": "The DFT code and BoltzTraP2 26.3.1", "known_error": "In our tests on five undoped semimetals at 300 K, it had the wrong sign in two, and missed the measured coefficients by 8 to 79 μV/K, while it gave another, Fe₂VAl, a false gap of about 1 eV. In later tests with the DFT code on ScAs and WSi₂, whose bands overlap by over 1 eV, it had the right signs, and missed their small coefficients by up to 7 μV/K. Our only test on a doped crystal whose bands overlap by over 0.1 eV in r²SCAN was Cu₃SbSe₄, which is really a semiconductor, and there it missed measured coefficients by up to 370 μV/K."}, "notes": ["Each mass is that of one parabolic band with as many holes and the same conductivity or Seebeck coefficient. Those are of the holes alone, and count the undoped crystal's own among them.", "The values without an axis are for grains of all orientations side by side.", "While one sign of carrier conducts, the coefficient depends on how the relaxation time changes with energy, and not on its length. The second set of values has scattering in proportion to the density of states, which in doped crystals missed measurements by more, nearly always falling short, and sometimes had the wrong sign. Among undoped semimetals it had the measured sign in CoSi, NbP, NbAs, TaAs and ScAs, but on r²SCAN's bands not in Fe₂VAl.", "Doping only moves the Fermi level in the static crystal's bands, which is crude at 10²¹ per cm³. Phonon drag and polarons are left out, and whether the crystal can be so doped or so heated isn't calculated."], "caution": "Some of these results are doubtful; see the notes after them.", "values": {"seebeck_coefficient_microvolt_per_K": null}, "structure": {"cell": {"a": 7.256, "c": 3.769}, "sites": [["Ca", "2a", 0, 0, 0], ["Cu", "8i", 0.1639, 0.5834, 0], ["P", "4f", 0.2805, 0.2805, 0]], "relaxed_in": "r²SCAN", "starting_structure": "a calculated one from the Materials Project"}, "ground_state": {"method": "r²SCAN", "program": "dft", "energy_above_hull_meV_per_atom": 0, "magnetic_order": "none"}, "notes_on_the_results": {"notes": ["The fit to HSE06's levels misses by more than our check allows. So the figures are only a guide, and aren't counted as this crystal's values.", "The bands are r²SCAN's, corrected by a fit to HSE06's own levels at 63 k-points. Near the edges the fit misses a point that is left out of it by about 50 meV, on average.", "The bands have an overlap of 1.09 eV, against an overlap of 0.93 eV in r²SCAN with spin–orbit coupling. A narrow gap or an overlap can change much with the method, and these results with it.", "Within 0.3 eV of their top, the valence bands have maxima at a point near k = (0.33, 0.3, 0) (4 valleys). Here k is in the reciprocal axes of the conventional cell. Near the valence band's top the fit misses one of HSE06's own levels by 109 meV, so a valley there may be only the fit's, and the holes' masses and coefficients may be well off. Valleys with a barrier of under 15 meV between them count as one.", "BoltzTraP2 interpolated the bands from 665 k-points that symmetry leaves distinct, and misses further points in and around the overlap by about 12 meV.", "If the real crystal has a gap, even HSE06 may leave it too narrow or closed, since the structure was relaxed without one, which can move the bonds that set it.", "The undoped crystal's own electrons and holes change the coefficient by 10 μV/K or more up to 10²¹ per cm³ at 300 K, up to 10²¹ at 600 K and up to 10²¹ at 900 K, and the second set's often at heavier doping and lower temperature too. Those values, of which some even have their sign reversed, hang on the overlap, and on giving electrons and holes the same relaxation time.", "The undoped values hang on the overlap, and the coefficient above all on the assumption that electrons and holes have the same relaxation time.", "No doping that was calculated gives the coefficient the carriers' own sign, so they have no power factor.", "The remaining notes are on the crystal's structure and ground state.", "Learned potentials relaxed some other structures of this formula and put them higher, and DFT didn't calculate them, so one may still be lower."]}, "run_times": {"this_property": ["r²SCAN+SOC single point with band energies, 16 runs (14 atoms, 252 k-points): from 19 s (bands at 9 k-points) to 57 s (bands at 53 k-points) on 16 vCPUs (AMD EPYC), summing to 12 min.", "Gaussian-process model of a hybrid's correction to the bands, 5 runs: 2 to 3 s each on 4 vCPUs, summing to 11 s.", "HSE06+SOC single point with band energies, 9 runs (14 atoms, 45 k-points, bands at 6 k-points, light settings): 5.2 to 6.9 min each on 32 vCPUs, summing to 54 min.", "BoltzTraP2, band interpolation and Boltzmann transport (14 atoms, 12 bands, 665 irreducible k-points): 13 s on 4 vCPUs (Intel Xeon).", "BoltzTraP2, band interpolation and search for valleys (14 atoms, 12 bands, 665 irreducible k-points): 10 s on 4 vCPUs (Intel Xeon).", "Together these used 32 vCPU-hours."]}}